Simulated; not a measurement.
{"formula": "HfPt12Sn3", "space_group": "P4/mmm", "property": "relaxed structure and formation energy", "method": {"name": "r²SCAN", "program": "our DFT code", "known_error": "On alloys and other crystals with few anions or none in our tests, it missed measured formation enthalpies by 0.05 eV per atom and volumes by 1.5% on average. Its competing phases and elements may have used any of our builds. Put on one zero, their energies agreed within 0.13 meV per atom in nine of ten, but about one magnetic run in fifty ended in another state."}, "notes": ["A learned potential took the relaxation's first steps, and DFT finished it. No distortion of lower symmetry was looked for, except any that an order of spins or orbitals brings, so the crystal may be unstable against one.", "The values with spin–orbit coupling rest on a further run, with no atom moved. All the others leave it out. In our tests on six compounds, our DFT code and VASP differed by 0.01 eV per atom on average in the coupling's effect on the formation energy.", "The hull is built from a list of measured and predicted phases of these elements, in the same method. Most of those were relaxed by a learned potential and then loosely by DFT, which in a few left the potential's cell as it was.", "In our tests the cohesive energies of 22 transition metals missed by 0.4 eV per atom on average, and a compound carries its elements' errors in proportion.", "The states at the Fermi level are averaged over about 0.1 eV.", "A label such as Pt1 counts that element's sites, in the structure's order.", "The formation energy is relative to hcp Hf, fcc Pt and grey Sn.", "Our list of phases has no other structure of this formula, so none was compared.", "r²SCAN puts grey tin, the reference for Sn, about 0.1 eV per atom too far below white tin, the metal (against the real difference in Mehl et al., arXiv:2010.07168). So a metal's formation energy can be about 0.1 eV too high for each Sn atom, as our fit to measured intermetallics also finds, with a wide scatter. That changes its energy above the hull only where elemental Sn is a competing phase."], "structure": {"cell": {"a": 4.016, "c": 16.124}, "sites": [["Hf", "1a", 0, 0, 0], ["Pt", "1c", 0.5, 0.5, 0], ["Pt", "1d", 0.5, 0.5, 0.5], ["Pt", "2h", 0.5, 0.5, 0.2491], ["Pt", "4i", 0, 0.5, 0.122], ["Pt", "4i", 0, 0.5, 0.3747], ["Sn", "1b", 0, 0, 0.5], ["Sn", "2g", 0, 0, 0.2499]], "relaxed_in": "r²SCAN", "before_relaxation": {"source": "a calculated one from the Alexandria database", "space_group": "P4/mmm", "cell": {"a": 4.045, "c": 16.276}, "sites": [["Hf", "1a", 0, 0, 0], ["Pt", "1c", 0.5, 0.5, 0], ["Pt", "1d", 0.5, 0.5, 0.5], ["Pt", "2h", 0.5, 0.5, 0.2488], ["Pt", "4i", 0, 0.5, 0.1214], ["Pt", "4i", 0, 0.5, 0.3746], ["Sn", "1b", 0, 0, 0.5], ["Sn", "2g", 0, 0, 0.2496]]}}, "values": {"formation_energy_eV_per_atom": -0.589, "energy_above_hull_meV_per_atom": 0, "cohesive_energy_eV_per_atom": 5.86, "band_gap_eV": 0.0, "states_at_fermi_level_per_eV_per_atom": 0.26, "unenhanced_sommerfeld_coefficient_mJ_per_K2_per_mol_of_atoms": 0.62, "density_g_per_cm3": 18.36, "volume_Å3_per_atom": 16.26, "magnetic_order": "none", "formation_energy_with_spin_orbit_eV_per_atom": -0.551, "band_gap_with_spin_orbit_eV": 0.0, "states_at_fermi_level_with_spin_orbit_per_eV_per_atom": 0.3, "dimensions_of_bonding": 3, "is_polar": false, "nearest_neighbours_Å": {"Hf–Pt": 2.81, "Pt–Pt": 2.81, "Pt–Sn": 2.84}, "neighbours": {"Hf": "12 Pt (8 at 2.81 and 4 at 2.84 Å) [cuboctahedron]", "Pt1": "8 Pt at 2.81 Å and 4 Hf at 2.84 Å [cuboctahedron]", "Pt2, Pt3 and Pt5": "4 Sn at 2.84 to 2.85 Å and 8 Pt at 2.84 to 2.87 Å [cuboctahedron]", "Pt4": "2 Hf at 2.81 Å, 8 Pt (2 at 2.81, 4 at 2.84 and 2 at 2.87 Å) and 2 Sn at 2.88 Å [cuboctahedron]", "Sn1 and Sn2": "12 Pt at 2.84 to 2.88 Å [cuboctahedron]"}, "lowest_mixture_of_other_formulas": [{"formula": "HfPt9Sn2", "space_group": "P4/mmm", "share_of_atoms": 0.75, "formation_energy_eV_per_atom": -0.655, "structure_is_from": "Alexandria"}, {"formula": "Pt3Sn", "space_group": "Pm-3m", "share_of_atoms": 0.25, "formation_energy_eV_per_atom": -0.393, "structure_is_from": "the Materials Project"}], "energy_above_that_mixture_meV_per_atom": 0}, "notes_on_the_results": {"notes": ["The relaxed crystal is itself among the listed phases, one from Alexandria.", "No lower state came from starting with parallel spins."]}, "run_times": {"relaxation_and_ground_state": ["The learned potential PET-MAD, first guess at the structure, which DFT may not use (16 atoms): 11 s on 4 vCPUs (AMD EPYC).", "Our DFT code, r²SCAN single point, 4 runs (16 atoms): from 19 s (32 k-points, spin-polarised) to 52 s (144 k-points, spin-polarised, light settings) on 4 vCPUs (Intel Xeon), summing to 2.4 min.", "Our DFT code, r²SCAN single point (16 atoms, 864 k-points): 13 s on 16 vCPUs (AMD EPYC).", "Our DFT code, r²SCAN relaxation (16 atoms, 243 k-points, 4 steps): 11 s on 16 vCPUs (AMD EPYC).", "Our DFT code, r²SCAN single point with band energies (16 atoms, 196 k-points, bands at 103 k-points): 10 s on 16 vCPUs (AMD EPYC).", "Our DFT code, r²SCAN single point with density of states (16 atoms, 98 k-points, 784-point k-mesh for the density of states): 9 s on 16 vCPUs (AMD EPYC).", "Our DFT code, r²SCAN+SOC single point with density of states (16 atoms, 98 k-points, 784-point k-mesh for the density of states): 59 s on 16 vCPUs (Intel Xeon).", "Together these used 38 vCPU-minutes."]}}